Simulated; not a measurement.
{"formula": "Ag8Al2Sn", "space_group": "C2/m", "property": "relaxed structure and formation energy", "method": {"name": "r²SCAN", "program": "dft", "known_error": "On alloys and other crystals with few anions or none in our tests, it missed measured formation enthalpies by 0.05 eV per atom and volumes by 1.5% on average. Its competing phases and elements may have used any of our builds. Put on one zero, their energies agreed within 0.13 meV per atom in nine of ten, but about one magnetic run in fifty ended in another state."}, "notes": ["A learned potential took the relaxation's first steps, and DFT finished it. No distortion of lower symmetry was looked for, except any that an order of spins or orbitals brings, so the crystal may be unstable against one.", "The values with spin–orbit coupling rest on a further run, with no atom moved. All the others leave it out.", "The hull is built from a list of measured and predicted phases of these elements, in the same method. Most of those were relaxed by a learned potential and then loosely by DFT, which in a few left the potential's cell as it was.", "In our tests the cohesive energies of 22 transition metals missed by 0.4 eV per atom on average, and a compound carries its elements' errors in proportion.", "The states at the Fermi level are averaged over about 0.1 eV.", "A label such as Ag1 counts that element's sites, in the structure's order.", "The formation energy is relative to fcc Ag, fcc Al and grey Sn.", "Our list of phases has no other structure of this formula, so none was compared.", "r²SCAN puts grey tin, the reference for Sn, about 0.1 eV per atom too far below white tin, the metal (against the real difference in Mehl et al., arXiv:2010.07168). So a metal's formation energy can be about 0.1 eV too high for each Sn atom, as our fit to measured intermetallics also finds, with a wide scatter. That changes its energy above the hull only where elemental Sn is a competing phase."], "structure": {"cell": {"a": 14.636, "b": 4.172, "c": 6.532, "beta": 106.44}, "sites": [["Ag", "4i", 0.0988, 0, 0.4639], ["Ag", "4i", 0.1836, 0, 0.9192], ["Ag", "4i", 0.3534, 0, 0.7906], ["Ag", "4i", 0.4516, 0, 0.2748], ["Al", "4i", 0.2762, 0, 0.3575], ["Sn", "2a", 0, 0, 0]], "relaxed_in": "r²SCAN", "before_relaxation": {"source": "a calculated one from the Alexandria database", "space_group": "C2/m", "cell": {"a": 14.799, "b": 4.201, "c": 6.656, "beta": 107.32}, "sites": [["Ag", "4i", 0.1, 0, 0.4646], ["Ag", "4i", 0.183, 0, 0.9199], ["Ag", "4i", 0.3519, 0, 0.7885], ["Ag", "4i", 0.4524, 0, 0.2746], ["Al", "4i", 0.2771, 0, 0.3556], ["Sn", "2a", 0, 0, 0]]}}, "values": {"formation_energy_eV_per_atom": -0.005, "energy_above_hull_meV_per_atom": 51, "cohesive_energy_eV_per_atom": 3.04, "band_gap_eV": 0.0, "states_at_fermi_level_per_eV_per_atom": 0.26, "unenhanced_sommerfeld_coefficient_mJ_per_K2_per_mol_of_atoms": 0.61, "density_g_per_cm3": 8.99, "volume_Å3_per_atom": 17.39, "magnetic_order": "none", "formation_energy_with_spin_orbit_eV_per_atom": -0.006, "band_gap_with_spin_orbit_eV": 0.0, "states_at_fermi_level_with_spin_orbit_per_eV_per_atom": 0.26, "dimensions_of_bonding": 3, "is_polar": false, "nearest_neighbours_Å": {"Ag–Al": 2.73, "Ag–Sn": 2.88}, "neighbours": {"Ag1": "3 Al (2 at 2.80 and 1 at 2.87 Å), 8 Ag at 2.87 to 3.06 Å and 1 Sn at 2.97 Å [cuboctahedron]", "Ag2": "3 Al (1 at 2.80 and 2 at 2.93 Å), 8 Ag at 2.84 to 2.97 Å and 1 Sn at 2.88 Å [cuboctahedron]", "Ag3": "3 Al (1 at 2.73 and 2 at 2.80 Å), 7 Ag at 2.84 to 3.08 Å and 2 Sn at 3.03 Å [cuboctahedron]", "Ag4": "1 Al at 2.77 Å, 9 Ag at 2.88 to 3.08 Å and 2 Sn at 2.97 Å [cuboctahedron]", "Al": "10 Ag at 2.73 to 2.93 Å and 2 Al at 3.04 Å [cuboctahedron]", "Sn": "12 Ag (2 at 2.88, 6 at 2.97 and 4 at 3.03 Å) [cuboctahedron]"}, "lowest_mixture_of_other_formulas": [{"formula": "Ag4Al", "space_group": "P2_13", "share_of_atoms": 0.909, "formation_energy_eV_per_atom": -0.062, "structure_is_by_analogy": true}, {"formula": "Sn", "share_of_atoms": 0.091}], "energy_above_that_mixture_meV_per_atom": 51}, "notes_on_the_results": {"notes": ["No lower state came from starting with parallel spins."]}, "run_times": {"relaxation_and_ground_state": ["The learned potential PET-MAD, first guess at the structure, which DFT may not use (11 atoms): 16 s on 4 vCPUs (AMD EPYC).", "r²SCAN single point, 2 runs (11 atoms): 13 s (200 k-points, light settings) and 17 s (60 k-points, spin-polarised) on 4 vCPUs (AMD EPYC).", "r²SCAN single point, 3 runs (11 atoms): from 10 s (450 k-points) to 11 s (200 k-points, spin-polarised, light settings) on 16 vCPUs (AMD EPYC), summing to 31 s.", "r²SCAN relaxation, 2 runs (11 atoms): 15 s (225 k-points, 7 steps) and 23 s (450 k-points, 5 steps) on 16 vCPUs (AMD EPYC).", "r²SCAN single point with band energies (11 atoms, 240 k-points, bands at 366 k-points): 17 s on 16 vCPUs (AMD EPYC).", "r²SCAN single point with density of states (11 atoms, 135 k-points, 1,080-point k-mesh for the density of states): 12 s on 16 vCPUs (AMD EPYC).", "r²SCAN+SOC single point with density of states (11 atoms, 135 k-points, 1,080-point k-mesh for the density of states): 62 s on 16 vCPUs (AMD EPYC).", "Together these used 46 vCPU-minutes."]}}